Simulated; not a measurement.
{"series": "the step X–H + H in a bond of the channel → bare X + H₂, in a cell of charge +1 (X is the site's own atom), at the dangling bonds in a stack of SiO₂ on relaxed Si₀.₇₅Ge₀.₂₅(001)", "what_changes": "the site", "about": "These values are gathered from the members' own records, and the series may have further members that aren't given here. A pair of members is compared in the methods that have both. The methods disagree on it if two put it in opposite orders, each by more than any stated margin, and it's otherwise too close to tell if one is within that margin. Signs are counted likewise. A percentage is null where the mean size is within the margin. Agreement between methods doesn't show that they're right.", "quantities": [{"quantity": "the barrier from the start, in eV", "methods_and_checks": ["Plane-wave PAW DFT, with waves that fade out about a cutoff of 510 eV and end at 561, the one k-point (¼, ¼, ¼) and 0.01 eV of Gaussian smearing. A learned potential proposed each route, and r²SCAN and HSE06 each relaxed its ends and its elastic band, unless a member's note says otherwise. The other hybrids are single points on HSE06's path, and the other functionals on r²SCAN's. Each member has its own lowest route, so the partner atoms can differ, as well as what the series changes. A route has a start and an end. Each is this route's own local minimum, with the reactants or the products side by side, and their lowest form can lie well under it. A site alone was relaxed once from the clean stack's structure, with no search for lower forms. Against 10 measured activation energies of H₂'s reaction with dangling bonds and of the H's loss, with zero-point terms, HSE06 was 0.35 eV off on average (16% of their size). That missed our marks, but beat predicting no change between like cases. The others' mean misses were: HISS 0.36 eV (17%), r²SCAN 0.39 eV (18%). At the Si and Ge of a channel, its barriers counted from H₂ in the gas were on average 0.33 eV too low (21%), and its energies to free an H atom 0.48 eV too high (18%). Some of the measured barriers count from H₂ dissolved in the oxide, which could move that first error by 0.1 eV (6%) either way. Those are all in Si, SiGe, SiC or SiO₂, and no other material's, passivant's or step's energy was checked. On SiO₂ on relaxed Si₀.₇₅Ge₀.₂₅(001): The alloy's order has two planes of pure Si and two of half Ge in turn, which a trend with depth will follow."], "members": [{"member": "a dangling bond on Ge, backed by three Si, at H109, 0.5 Å into the Si₀.₇₅Ge₀.₂₅ from interface 2, relaxed Si₀.₇₅Ge₀.₂₅(001) under SiO₂", "note": "In HSE06 and r²SCAN an atom over 5 Å away moves by over 0.4 Å between the ends, so the energies may include a change in the stack itself. In r²SCAN another route's start, with the reactants placed otherwise, lies 0.16 eV under this one's, so the barrier from there is that much higher.", "HSE06": 1.44, "HISS": 1.65, "r²SCAN": 1.38}, {"member": "a dangling bond on Ge, backed by three Si, at H112, 0.5 Å into the Si₀.₇₅Ge₀.₂₅ from interface 2, relaxed Si₀.₇₅Ge₀.₂₅(001) under SiO₂", "note": "In r²SCAN another route's start, with the reactants placed otherwise, lies 0.13 eV under this one's, so the barrier from there is that much higher.", "HSE06": 0.89, "HISS": 1.03, "r²SCAN": 0.88}, {"member": "a dangling bond on Ge, backed by two Si and one Ge, at H106, 0.9 Å into the Si₀.₇₅Ge₀.₂₅ from interface 1, relaxed Si₀.₇₅Ge₀.₂₅(001) under SiO₂", "HSE06": 1.11, "HISS": 1.35, "r²SCAN": 0.99}, {"member": "a dangling bond on Ge, backed by two Si and one Ge, at H107, 1.4 Å into the Si₀.₇₅Ge₀.₂₅ from interface 1, relaxed Si₀.₇₅Ge₀.₂₅(001) under SiO₂", "note": "In r²SCAN another route's start, with the reactants placed otherwise, lies 0.54 eV under this one's, so the barrier from there is that much higher.", "HSE06": 0.77, "HISS": 0.9, "r²SCAN": 0.74}], "agreement": {"margin": 0.05, "all methods": {"on_each_member's_sign": {"agree": 4, "disagree": 0}, "on_each_pair's_order": {"agree": 6, "disagree": 0}}, "HISS against HSE06": {"on_each_member's_sign": {"agree": 4, "disagree": 0}, "on_each_pair's_order": {"agree": 6, "disagree": 0}, "mean_difference": 0.18, "mean_absolute_difference_as_percent_of_the_mean_size": 17.1, "mean_absolute_difference_in_changes_between_members_as_percent_of_their_mean_size": 17.9}, "r²SCAN against HSE06": {"on_each_member's_sign": {"agree": 4, "disagree": 0}, "on_each_pair's_order": {"agree": 6, "disagree": 0}, "mean_difference": -0.055, "mean_absolute_difference_as_percent_of_the_mean_size": 5.2, "mean_absolute_difference_in_changes_between_members_as_percent_of_their_mean_size": 16.1}}}, {"quantity": "the reverse barrier, in eV", "methods_and_checks": ["Plane-wave PAW DFT, with waves that fade out about a cutoff of 510 eV and end at 561, the one k-point (¼, ¼, ¼) and 0.01 eV of Gaussian smearing. A learned potential proposed each route, and r²SCAN and HSE06 each relaxed its ends and its elastic band, unless a member's note says otherwise. The other hybrids are single points on HSE06's path, and the other functionals on r²SCAN's. Each member has its own lowest route, so the partner atoms can differ, as well as what the series changes. A route has a start and an end. Each is this route's own local minimum, with the reactants or the products side by side, and their lowest form can lie well under it. A site alone was relaxed once from the clean stack's structure, with no search for lower forms. Against 10 measured activation energies of H₂'s reaction with dangling bonds and of the H's loss, with zero-point terms, HSE06 was 0.35 eV off on average (16% of their size). That missed our marks, but beat predicting no change between like cases. The others' mean misses were: HISS 0.36 eV (17%), r²SCAN 0.39 eV (18%). At the Si and Ge of a channel, its barriers counted from H₂ in the gas were on average 0.33 eV too low (21%), and its energies to free an H atom 0.48 eV too high (18%). Some of the measured barriers count from H₂ dissolved in the oxide, which could move that first error by 0.1 eV (6%) either way. Those are all in Si, SiGe, SiC or SiO₂, and no other material's, passivant's or step's energy was checked. On SiO₂ on relaxed Si₀.₇₅Ge₀.₂₅(001): The alloy's order has two planes of pure Si and two of half Ge in turn, which a trend with depth will follow."], "members": [{"member": "a dangling bond on Ge, backed by three Si, at H109, 0.5 Å into the Si₀.₇₅Ge₀.₂₅ from interface 2, relaxed Si₀.₇₅Ge₀.₂₅(001) under SiO₂", "note": "In HSE06 and r²SCAN an atom over 5 Å away moves by over 0.4 Å between the ends, so the energies may include a change in the stack itself. In r²SCAN another route's start, with the reactants placed otherwise, lies 0.16 eV under this one's, so the barrier from there is that much higher.", "HSE06": 0.67, "HISS": 0.81, "r²SCAN": 0.55}, {"member": "a dangling bond on Ge, backed by three Si, at H112, 0.5 Å into the Si₀.₇₅Ge₀.₂₅ from interface 2, relaxed Si₀.₇₅Ge₀.₂₅(001) under SiO₂", "note": "In r²SCAN another route's start, with the reactants placed otherwise, lies 0.13 eV under this one's, so the barrier from there is that much higher.", "HSE06": 0.78, "HISS": 0.84, "r²SCAN": 0.83}, {"member": "a dangling bond on Ge, backed by two Si and one Ge, at H106, 0.9 Å into the Si₀.₇₅Ge₀.₂₅ from interface 1, relaxed Si₀.₇₅Ge₀.₂₅(001) under SiO₂", "HSE06": 0.42, "HISS": 0.58, "r²SCAN": 0.26}, {"member": "a dangling bond on Ge, backed by two Si and one Ge, at H107, 1.4 Å into the Si₀.₇₅Ge₀.₂₅ from interface 1, relaxed Si₀.₇₅Ge₀.₂₅(001) under SiO₂", "note": "In r²SCAN another route's start, with the reactants placed otherwise, lies 0.54 eV under this one's, so the barrier from there is that much higher.", "HSE06": 0.82, "HISS": 0.9, "r²SCAN": 0.78}], "agreement": {"margin": 0.05, "all methods": {"on_each_member's_sign": {"agree": 4, "disagree": 0}, "on_each_pair's_order": {"agree": 4, "disagree": 0, "too_close_to_tell": 2}}, "HISS against HSE06": {"on_each_member's_sign": {"agree": 4, "disagree": 0}, "on_each_pair's_order": {"agree": 4, "disagree": 0, "too_close_to_tell": 2}, "mean_difference": 0.11, "mean_absolute_difference_as_percent_of_the_mean_size": 16.4, "mean_absolute_difference_in_changes_between_members_as_percent_of_their_mean_size": 27.5}, "r²SCAN against HSE06": {"on_each_member's_sign": {"agree": 4, "disagree": 0}, "on_each_pair's_order": {"agree": 5, "disagree": 0, "too_close_to_tell": 1}, "mean_difference": -0.0675, "mean_absolute_difference_as_percent_of_the_mean_size": 13.8, "mean_absolute_difference_in_changes_between_members_as_percent_of_their_mean_size": 54.2}}}, {"quantity": "the reaction energy, in eV", "methods_and_checks": ["Plane-wave PAW DFT, with waves that fade out about a cutoff of 510 eV and end at 561, the one k-point (¼, ¼, ¼) and 0.01 eV of Gaussian smearing. A learned potential proposed each route, and r²SCAN and HSE06 each relaxed its ends and its elastic band, unless a member's note says otherwise. The other hybrids are single points on HSE06's path, and the other functionals on r²SCAN's. Each member has its own lowest route, so the partner atoms can differ, as well as what the series changes. A route has a start and an end. Each is this route's own local minimum, with the reactants or the products side by side, and their lowest form can lie well under it. A site alone was relaxed once from the clean stack's structure, with no search for lower forms. Against 10 measured activation energies of H₂'s reaction with dangling bonds and of the H's loss, with zero-point terms, HSE06 was 0.35 eV off on average (16% of their size). That missed our marks, but beat predicting no change between like cases. The others' mean misses were: HISS 0.36 eV (17%), r²SCAN 0.39 eV (18%). At the Si and Ge of a channel, its barriers counted from H₂ in the gas were on average 0.33 eV too low (21%), and its energies to free an H atom 0.48 eV too high (18%). Some of the measured barriers count from H₂ dissolved in the oxide, which could move that first error by 0.1 eV (6%) either way. Those are all in Si, SiGe, SiC or SiO₂, and no other material's, passivant's or step's energy was checked. On SiO₂ on relaxed Si₀.₇₅Ge₀.₂₅(001): The alloy's order has two planes of pure Si and two of half Ge in turn, which a trend with depth will follow."], "members": [{"member": "a dangling bond on Ge, backed by three Si, at H109, 0.5 Å into the Si₀.₇₅Ge₀.₂₅ from interface 2, relaxed Si₀.₇₅Ge₀.₂₅(001) under SiO₂", "note": "In HSE06 and r²SCAN an atom over 5 Å away moves by over 0.4 Å between the ends, so the energies may include a change in the stack itself. In r²SCAN another route's start, with the reactants placed otherwise, lies 0.16 eV under this one's, so the barrier from there is that much higher.", "HSE06": 0.77, "HISS": 0.85, "r²SCAN": 0.82}, {"member": "a dangling bond on Ge, backed by three Si, at H112, 0.5 Å into the Si₀.₇₅Ge₀.₂₅ from interface 2, relaxed Si₀.₇₅Ge₀.₂₅(001) under SiO₂", "note": "In r²SCAN another route's start, with the reactants placed otherwise, lies 0.13 eV under this one's, so the barrier from there is that much higher.", "HSE06": 0.11, "HISS": 0.19, "r²SCAN": 0.05}, {"member": "a dangling bond on Ge, backed by two Si and one Ge, at H106, 0.9 Å into the Si₀.₇₅Ge₀.₂₅ from interface 1, relaxed Si₀.₇₅Ge₀.₂₅(001) under SiO₂", "HSE06": 0.69, "HISS": 0.77, "r²SCAN": 0.73}, {"member": "a dangling bond on Ge, backed by two Si and one Ge, at H107, 1.4 Å into the Si₀.₇₅Ge₀.₂₅ from interface 1, relaxed Si₀.₇₅Ge₀.₂₅(001) under SiO₂", "note": "In r²SCAN another route's start, with the reactants placed otherwise, lies 0.54 eV under this one's, so the barrier from there is that much higher.", "HSE06": -0.05, "HISS": 0.0, "r²SCAN": -0.04}], "agreement": {"margin": 0.05, "all methods": {"on_each_member's_sign": {"agree": 2, "disagree": 0, "too_close_to_tell": 2}, "on_each_pair's_order": {"agree": 6, "disagree": 0}}, "HISS against HSE06": {"on_each_member's_sign": {"agree": 3, "disagree": 0, "too_close_to_tell": 1}, "on_each_pair's_order": {"agree": 6, "disagree": 0}, "mean_difference": 0.0725, "mean_absolute_difference_as_percent_of_the_mean_size": 17.9, "mean_absolute_difference_in_changes_between_members_as_percent_of_their_mean_size": 3.0}, "r²SCAN against HSE06": {"on_each_member's_sign": {"agree": 2, "disagree": 0, "too_close_to_tell": 2}, "on_each_pair's_order": {"agree": 6, "disagree": 0}, "mean_difference": 0.01, "mean_absolute_difference_as_percent_of_the_mean_size": 9.9, "mean_absolute_difference_in_changes_between_members_as_percent_of_their_mean_size": 11.8}}}]}